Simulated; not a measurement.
{"formula": "LiEuP3O9", "space_group": "P-1", "property": "Bader charges", "method": {"name": "r²SCAN, with Bader's analysis of the density", "program": "our DFT code", "known_error": "In our tests on over 100 crystals, our DFT code's and VASP's mean charges of an element differed by 0.01 e in the median, and by about 0.3 e at most, in perchlorates, where our DFT code's match a calculation with all the electrons."}, "notes": ["A Bader charge is not an oxidation state: in a salt it's usually smaller, and in an alloy it also counts how the atoms share the space.", "Our own script averages the atoms' charges, and gives any maximum of the density on a bond between two like atoms of a non-metal or metalloid to those atoms.", "The remaining notes are on the crystal's structure and ground state.", "r²SCAN can make the volume of a compound of divalent Eu 5% too small.", "r²SCAN puts europium's filled 4f states too high, so the real gap may be much wider than r²SCAN's.", "r²SCAN can choose the wrong magnetic order, or give one to a crystal that really has none."], "caution": "The crystal's structure or ground state is in some doubt; see the notes after the results.", "structure": {"cell": {"a": 6.779, "b": 7.193, "c": 7.378, "alpha": 83.43, "beta": 80.38, "gamma": 81.52}, "sites": [["Li", "2i", 0.0337, 0.1747, 0.1738], ["Eu", "2i", 0.4846, 0.7713, 0.849], ["P", "2i", 0.0883, 0.6144, 0.2168], ["P", "2i", 0.2712, 0.8445, 0.4421], ["P", "2i", 0.3496, 0.2852, 0.7668], ["O", "2i", 0.1244, 0.7491, 0.0492], ["O", "2i", 0.1456, 0.3555, 0.6903], ["O", "2i", 0.1499, 0.4085, 0.2039], ["O", "2i", 0.1817, 0.6711, 0.3852], ["O", "2i", 0.2085, 0.8559, 0.644], ["O", "2i", 0.2435, 0.0141, 0.3089], ["O", "2i", 0.3342, 0.1145, 0.9023], ["O", "2i", 0.4327, 0.4399, 0.8357], ["O", "2i", 0.4882, 0.2311, 0.5753]], "relaxed_in": "r²SCAN", "starting_structure": "a guess, made by putting other elements into another crystal's structure, and relaxing or resizing it with learned potentials"}, "values": {"mean_charges_e": {"Li": 0.92, "Eu": 1.69, "P": 3.87, "O": -1.58}, "mean_basin_volumes_Å3": {"Li": 3.4, "Eu": 18.0, "P": 2.9, "O": 16.1}}, "ground_state": {"method": "r²SCAN", "program": "our DFT code", "energy_above_hull_meV_per_atom": 21, "magnetic_order": "ferromagnetic", "kind_of_order_is_decided_in_this_method": false}, "notes_on_the_results": {"notes": ["The remaining notes are on the crystal's structure and ground state.", "Going by its formulas, the lowest mixture of competing phases holds more trivalent Eu than the crystal does. r²SCAN binds that ion too weakly, and so puts the crystal too low against that mixture.", "The magnetic order is undecided, since the lowest states are too close to rank with confidence.", "The gap depends on the order: in r²SCAN and on the same k-points, another state, with opposed spins and no net moment, has a gap that is 0.07 eV wider."]}, "run_times": {"this_property": ["Our DFT code, r²SCAN single point with Bader charges (28 atoms, 128 k-points, spin-polarised): 3.1 min on 16 vCPUs (Intel Xeon)."]}}